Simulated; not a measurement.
{"formula": "BaSrFe2O6", "space_group": "P4/mmm", "property": "magnetic ordering temperature, exchange couplings and magnons", "method": {"name": "r²SCAN linear response, with a classical Monte Carlo", "program": "The DFT code and UppASD 6.0.2"}, "notes": ["The spins are turned slightly, with all the electrons free to relax, and the energy is mapped on E = −Σ J e·e over pairs of unit vectors, so a positive J favours parallel spins.", "The response leaves out the U with which the crystal was relaxed.", "The Curie–Weiss temperature is much rougher than an ordering temperature, and can have the wrong sign where couplings compete.", "A coupling's neighbours are the number of such pairs that an atom of its first site has, on average.", "An element's sites are numbered as they come in the structure.", "The remaining notes are on the crystal's structure and ground state.", "r²SCAN+U can choose the wrong magnetic order, or give one to a crystal that really has none."], "caution": "Some of these results are doubtful; see the notes after them.", "values": {"curie_temperature_K": 378, "mean_field_temperature_K": 739, "curie_weiss_temperature_K": 739, "model_keeps_the_order": true, "magnon_bandwidth_meV": 227, "mean_spins_with_what_they_induce_μB": {"Fe": 3.99}, "chief_couplings": [{"pair": "Fe–Fe", "distance_Å": 3.83, "neighbours": 1, "J_meV": 51.8}, {"pair": "Fe–Fe", "distance_Å": 3.91, "neighbours": 4, "J_meV": 41.2}, {"pair": "Fe–Fe", "distance_Å": 3.98, "neighbours": 1, "J_meV": 31.6}, {"pair": "Fe–Fe", "distance_Å": 5.47, "neighbours": 4, "J_meV": -4.3}, {"pair": "Fe–Fe", "distance_Å": 5.52, "neighbours": 4, "J_meV": -3.5}, {"pair": "Fe–Fe", "distance_Å": 5.57, "neighbours": 4, "J_meV": -2.7}]}, "structure": {"cell": {"a": 3.906, "c": 7.809}, "sites": [["Ba", "1a", 0, 0, 0], ["Sr", "1b", 0, 0, 0.5], ["Fe", "2h", 0.5, 0.5, 0.2546], ["O", "1c", 0.5, 0.5, 0], ["O", "1d", 0.5, 0.5, 0.5], ["O", "4i", 0, 0.5, 0.2595]], "relaxed_in": "r²SCAN+U (U = 2.5 eV on Fe)", "starting_structure": "a calculated one from the Alexandria database"}, "ground_state": {"method": "r²SCAN+U", "program": "dft", "energy_above_hull_meV_per_atom": 26, "magnetic_order": "ferromagnetic"}, "notes_on_the_results": {"notes": ["An oxide or a halide without a gap is often a false metal, whose couplings can be far from the real crystal's.", "In this calculation it is a metal. The moments on O1 (0.18 μB), O2 (0.17 μB) and O3 (0.17 μB) count as induced, and not as spins. Induced moments are by Hirshfeld's partitioning.", "All of one atom's couplings add up to: Fe +191 meV. The model fades them out between 12 and 24 Å, and each sum is of the faded ones, though the chief couplings are given whole.", "In the model this order is stable against every small turn, so no spiral, canting or other order lies lower.", "The order's stiffness depends on distant couplings, which fade out of the model between 12 and 24 Å, so the Monte Carlo's figure is rough.", "The magnons are from linear spin-wave theory without anisotropy, and the stiffness D of ħω = Dq² is 27 meV Å², the geometric mean of three principal values that run from 22 to 29. That is an exchange stiffness A of 0.71 pJ/m. But the long waves depend too much on distant couplings for that to be given as a value. The higher magnons would be broadened by the electrons' spin flips.", "The response is on a k-mesh of 1,183 points, with a smearing of 0.1 eV.", "A metal's distant couplings converge slowly. In our test on 142 metals of up to 16 atoms, by the force theorem, a k-mesh 1.5 times as fine, with the couplings faded out by 36 Å, changed the mean-field temperature by a median 1%. It changed those stiffnesses and magnon speeds that we would give as values by a median 3%, and one in ten by over 14%, and it reversed the order's stability against small turns in 9 of the metals.", "The remaining notes are on the crystal's structure and ground state.", "The Fe ions lie on a symmetry axis and, by a rough count from the net moment, may have their d level partly filled, and no run started from a Jahn–Teller distortion that alternates from ion to ion. So r²SCAN+U could have missed a gap that needs such a distortion, or an order of the orbitals or charges.", "The crystal comes out as a metal with its U, which suits insulators: a U favours moments, and an order of charges or orbitals that would open a gap can be missed."]}, "run_times": {"this_property": ["r²SCAN single point (10 atoms, 128 k-points, spin-polarised, light settings): 15 s on 4 vCPUs (AMD EPYC).", "r²SCAN single point with exchange couplings (10 atoms, 1,183 k-points, spin-polarised): 7.8 min on 4 vCPUs (Intel Xeon).", "UppASD, classical Heisenberg Monte Carlo temperature scan with the model's ground state and spin waves (2 spins and 948 couplings per cell, supercells of some thousands of spins): 4.2 min on 2 vCPUs (AMD EPYC).", "Together these used 41 vCPU-minutes."]}}